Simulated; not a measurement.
{"formula": "Y2NbC2", "space_group": "C2/c", "property": "electric field gradients and quadrupole couplings", "method": {"name": "r²SCAN", "program": "dft", "known_error": "In our tests on 74 crystals, 83 quadrupole couplings of various elements lay typically 10% from the measured ones, and within 25% four times in five, though small ones can be far off."}, "notes": ["The gradients are for atoms at rest. Vzz is the tensor's principal value of largest size. A coupling is the size of eQVzz/h, for the isotope's tabulated quadrupole moment Q (Stone, IAEA, INDC(NDS)-0833, 2021). A site's number counts its element's sites in the structure's order."], "caution": "Some of these results are doubtful; see the notes after them.", "structure": {"cell": {"a": 5.895, "b": 10.597, "c": 5.86, "beta": 107.4}, "sites": [["Y", "4e", 0, 0.0818, 0.25], ["Y", "4e", 0, 0.7591, 0.25], ["Nb", "4e", 0, 0.4514, 0.25], ["C", "8f", 0.2188, 0.4244, 0.9967]], "relaxed_in": "r²SCAN", "starting_structure": "a guess, made by putting other elements into another crystal's structure, and relaxing or resizing it with learned potentials"}, "values": {"sites": {"Y1": {"Vzz_1e21_V_per_m2": -9.2, "asymmetry": 0.0}, "Y2": {"Vzz_1e21_V_per_m2": 13.6, "asymmetry": 0.02}, "Nb": {"Vzz_1e21_V_per_m2": -10.2, "asymmetry": 0.51, "Vzz_axis": "towards a neighbouring C", "isotope": "93Nb", "quadrupole_coupling_size_MHz": 79.0, "highest_NQR_line_MHz": 12.9}, "C": {"Vzz_1e21_V_per_m2": 1.04, "asymmetry": 0.69}}}, "ground_state": {"method": "r²SCAN", "program": "dft", "energy_above_hull_meV_per_atom": 0, "magnetic_order": "none"}, "notes_on_the_results": {"notes": ["By Löwdin's projections, Nb's d orbitals hold 3.94 electrons, and dxy + dx²−y² − (dxz + dyz)/2 − dz² is +0.04, with z along the axis of Vzz. These counts move charge from anions to cations, so they compare only between sites with like neighbours, and to about 0.03 electron. A positive imbalance makes Vzz more positive, but uneven p orbitals, which aren't counted, often outweigh it.", "At Y1, Y2 and C, a coarser mesh of k-points may change the gradient by up to a quarter, or by 0.04 × 10²¹ V/m² where it is small."]}, "run_times": {"this_property": ["r²SCAN single point with electric field gradients, 2 runs (10 atoms): 14 s (1,080 k-points) and 23 s (2,304 k-points) on 16 vCPUs (AMD EPYC).", "r²SCAN single point (10 atoms, 525 k-points): 12 s on 16 vCPUs (AMD EPYC).", "Together these used 13 vCPU-minutes."]}}